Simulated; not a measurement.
{"formula": "CuInSiS4", "space_group": "I-4", "property": "point defect", "of": {"defect": "N on S's site"}, "method": {"name": "DD-RSH-CAM supercell at one k-point, with the atoms held where r²SCAN left them after a search in PBEsol, and corrected for its size", "program": "VASP 6.6.1, with our DFT code for the band gap and the permittivities, and pydefect 0.10.1 for the correction", "known_error": "Four deep acceptors' levels were 0.4 to 1.2 eV deeper than measured."}, "notes": ["Charges from +1 to −1 were calculated, in a supercell of 56 atoms whose images lie 11.2 Å apart. There, at one mean-value k-point, away from Γ, VASP relaxed ten defect structures with PBEsol, and then, with r²SCAN, the best at each charge that the defect held. A relaxation stops, often at its first step in the second functional, once it is predicted to gain under 4 meV more in the first or 8 meV in the second, and that gain is counted. One that runs out of steps may have up to 50 meV left. The size correction (after Kumagai and Oba) uses a static permittivity of 8.7 to 9.6 by axis.", "Only the nearest neighbours are listed, so longer bonds may be left out.", "The remaining notes are on the crystal's structure and ground state.", "r²SCAN puts Cu's and Ag's filled d levels too high, so such a compound's gap is typically 0.6 to 1.1 eV too narrow, and can close."], "caution": "Some of these results are doubtful; see the notes after them.", "values": {"host_band_gap_eV": 3.39, "stable_charges": [0, -1], "transition_levels": [{"charges": "0/-1", "above_valence_band_eV": 2.25, "below_conduction_band_eV": 1.14}]}, "structure": {"cell": {"a": 5.597, "c": 9.74}, "sites": [["Cu", "2a", 0, 0, 0], ["In", "2b", 0, 0, 0.5], ["Si", "2c", 0, 0.5, 0.25], ["S", "8g", 0.2167, 0.2547, 0.1375]], "relaxed_in": "r²SCAN", "starting_structure": "a calculated one, made by putting other elements into a structure from the Materials Project or the Crystallography Open Database and relaxing it with the learned potential PET-OMat"}, "ground_state": {"method": "r²SCAN", "program": "our DFT code", "energy_above_hull_meV_per_atom": 0, "magnetic_order": "none"}, "notes_on_the_results": {"notes": ["VASP then ran DD-RSH-CAM on three of the defect's structures and on the perfect cell, with the atoms held. Those are the states that were stable in r²SCAN or might become so, and the hybrid hasn't tested any other charge. The valence-band top is the perfect cell's highest level, moved by r²SCAN's step from its k-point to the true top, and the gap of 3.4 eV is DD-RSH-CAM's by our DFT code. DD-RSH-CAM's share of exact exchange falls from 100% at short range to 16% at long range, which is the inverse of the crystal's electronic permittivity, and is half way between at 0.4 Å. In our tests DD-RSH-CAM gives Cu₂O its measured gap, but makes those of CuCl, CuBr and CuI 0.5 to 0.8 eV too wide.", "As the Fermi level rises through the gap, the defect's charge goes from 0 to −1. (0/−1) lies 2.25 eV above the valence-band top and 1.14 eV below the conduction-band bottom. No positive state was found to be stable in the gap.", "Counting from the valence-band top, the study from r²SCAN's energies, in HSE06's gap of 2.7 eV, has (0/−1) at 1.13 eV. That puts (0/−1) 1.59 eV below HSE06's conduction-band bottom.", "At a charge of −1, it has 1 Si at 1.67 Å, 1 Cu at 1.95 Å and 1 In at 2.08 Å, where S had 1 Si at 2.13 Å, 1 Cu at 2.30 Å and 1 In at 2.49 Å, and lies 0.4 Å off the site. At a charge of 0, with one unpaired electron and 90% of the atoms' spin on one Cu, it has 1 Si at 1.71 Å, 1 Cu at 1.89 Å and 1 In at 2.11 Å, where S had 1 Si at 2.13 Å, 1 Cu at 2.30 Å and 1 In at 2.49 Å, and lies 0.5 Å off the site.", "At a charge of −1, DD-RSH-CAM leaves a force of 1.1 eV/Å, net of any in the perfect cell, on an atom, so that state might gain up to some tenths of an eV by relaxing."]}, "run_times": {"this_property": ["Our DFT code, r²SCAN DFPT permittivity and Born charges with their ground state (7 atoms, 5×5×5 k-mesh, further k-points of its own for the field's response): 12 s on 16 vCPUs (AMD EPYC).", "Our DFT code, RPA@r²SCAN dielectric matrix at one q-point with its ground state (7 atoms, 4 k-points, 636 empty bands, 150 eV screening cutoff): 7 s on 16 vCPUs (AMD EPYC).", "Our DFT code, DD-RSH-CAM single point (7 atoms, 4×4×4 k-mesh): 18 s on 16 vCPUs (AMD EPYC).", "Our DFT code, DD-RSH-CAM's screened stand-in single point with band energies (7 atoms, 4×4×4 k-mesh, bands at 1 k-point): 35 s on 16 vCPUs (AMD EPYC).", "Our DFT code, r²SCAN single point (7 atoms, 4×4×4 k-mesh): 5 s on 4 vCPUs (Intel Xeon 6975P-C).", "Our DFT code, HSE06 single point with band energies (7 atoms, 4×4×4 k-mesh, bands at 1 k-point): 21 s on 16 vCPUs (AMD EPYC).", "Our DFT code, r²SCAN single point with band energies (7 atoms, 128 k-points, bands at 4 k-points): 6 s on 4 vCPUs (Intel Xeon 6975P-C).", "Our DFT code, r²SCAN DFPT Γ-point phonons, permittivity and Born charges with their ground state (7 atoms, 5×5×5 k-mesh, further k-points of its own for the field's response): 25 s on 16 vCPUs (AMD EPYC).", "pydefect, finite-size charge corrections, 15 runs: 2 s each on 4 vCPUs (Intel Xeon), summing to 30 s.", "Its runs, timed or not, include those on the perfect crystal, and the semilocal search for the defect's structures."]}}